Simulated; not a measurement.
{"formula": "Cs(NH3)2Te", "space_group": "C2/c", "property": "plasma frequency and Fermi velocity", "method": {"name": "r²SCAN+rVV10", "program": "The DFT code and BoltzTraP2 26.3.1", "known_error": "In our tests on 28 metals, its plasma frequencies missed the measured ones by 13% in the median and were mostly too high, most of all in the magnets Fe and FeSn, at 1.7 and 2.6 times the measured."}, "caution": "Some of these results are doubtful; see the notes after them.", "values": {"plasma_frequency_eV": null, "rms_fermi_velocity_1e5_m_per_s": null, "resistivity_times_mean_free_path_1e-16_ohm_m2": null}, "structure": {"cell": {"a": 10.355, "b": 9.842, "c": 5.842, "beta": 97.3}, "sites": [["Cs", "4e", 0, 0.1608, 0.25], ["N", "8f", 0.1834, 0.1105, 0.8198], ["H", "8f", 0.1489, 0.2073, 0.7896], ["H", "8f", 0.2322, 0.0831, 0.686], ["H", "8f", 0.2439, 0.3853, 0.0443], ["Te", "4e", 0, 0.5444, 0.25]], "relaxed_in": "r²SCAN+rVV10", "starting_structure": "a calculated one from the Alexandria database"}, "ground_state": {"method": "r²SCAN+rVV10", "program": "dft", "energy_above_hull_meV_per_atom": 18, "magnetic_order": "none"}, "notes_on_the_results": {"notes": ["The sums over the Fermi surface are at 300 K, without spin–orbit coupling. The plasma frequency is Drude's, unscreened. All electrons are taken to have one mean free path λ, which isn't calculated. Correlations that make electrons heavier are left out. The figures below failed a check, so they are only a guide, and aren't given as values.", "The plasma frequency is 2.99 eV along c, 0.31 normal to the bc plane and 0.30 along b, with a root mean square of 1.74. The root-mean-square velocity is 8.46 × 10⁵ m/s. On their own k-mesh, these sums have 0.024 states per eV and atom at the Fermi level.", "The resistivity times λ is 54.5 × 10⁻¹⁶ Ω m² along c, 2400 normal to the bc plane and 2600 along b, with a harmonic mean of 157. A product of over 999 isn't given as a value, since it is only rough, and the k-mesh's noise can make it far too low.", "With under 0.02 states per eV and atom at the Fermi level the sums are unsure, since the k-meshes may miss or misjudge such small pockets of carriers. The valence and conduction bands overlap by next to nothing, if at all, so the number of carriers depends strongly on the temperature.", "These figures aren't settled: between the two densest k-meshes that were used, the lowest, the middle and the highest plasma frequency differ by 0.06, 0.23 and 0.61 eV, and their root mean square by 18%.", "These figures fail our check of the slopes at some points, where the interpolated ones are about 32% too shallow.", "The remaining notes are on the crystal's structure and ground state.", "The ground state's bands, in r²SCAN+rVV10, touch or overlap only slightly, and that functional can close a real gap."]}, "run_times": {"this_property": ["r²SCAN+rVV10 single point with band energies, 16 runs (20 atoms, 30 k-points): from 7 s (bands at 320 k-points) to 74 s (bands at 2,573 k-points) on 16 vCPUs, summing to 9.9 min.", "BoltzTraP2, band interpolation and Boltzmann transport, 4 runs (20 atoms, 2 bands): from 2 s (89 irreducible k-points) to 11 s (1,531 irreducible k-points) on 4 vCPUs (AMD EPYC), summing to 18 s.", "BoltzTraP2, band interpolation and Boltzmann transport, 2 runs (20 atoms, 2 bands): 38 s (4,395 irreducible k-points) and 8.2 min (12,866 irreducible k-points) on 32 vCPUs.", "Together these used 7.4 vCPU-hours."]}}